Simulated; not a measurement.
{"formula": "Ba3Lu2UO9", "space_group": "P-3m1", "property": "band gap", "method": {"name": "HSE06, without phonons or spin–orbit coupling, but for the values that name the coupling", "program": "dft", "known_error": "In our three tests on gaps that end in an empty f level, HSE06 without spin–orbit coupling lay 0 to 1.1 eV above the measured optical gap."}, "notes": ["The change that spin–orbit coupling makes to the gap is from HSE06 made self-consistent with it."], "structure": {"cell": {"a": 6.091, "c": 7.496}, "sites": [["Ba", "1a", 0, 0, 0], ["Ba", "2d", "1/3", "2/3", 0.3074], ["Lu", "2d", "1/3", "2/3", 0.8394], ["U", "1b", 0, 0, 0.5], ["O", "3e", 0.5, 0, 0], ["O", "6i", 0.1608, 0.8392, 0.6607]], "relaxed_in": "r²SCAN", "starting_structure": "a guess, made by putting other elements into another crystal's structure, and relaxing or resizing it with learned potentials"}, "values": {"band_gap_eV": 3.49, "gap_type": "direct", "valence_top_at": "L", "conduction_bottom_at": "L", "least_direct_gap_eV": 3.49, "band_gap_with_spin_orbit_eV": 3.35, "least_direct_gap_with_spin_orbit_eV": 3.35}, "ground_state": {"method": "r²SCAN", "program": "dft", "energy_above_hull_meV_per_atom": 0, "band_gap_eV": 1.78, "band_gap_with_spin_orbit_eV": 1.54, "magnetic_order": "none"}, "notes_on_the_results": {"notes": ["The conduction bands are as low at H, to within 0.01 eV."]}, "run_times": {"this_property": ["HSE06 single point with band energies, 2 runs (15 atoms): 37 s (18 k-points, bands at 1 k-point) and 43 s (36 k-points, bands at 3 k-points) on 16 vCPUs (AMD EPYC).", "HSE06+SOC single point with band energies (15 atoms, 18 k-points, bands at 1 k-point): 3.1 min on 16 vCPUs (AMD EPYC).", "Together these used 72 vCPU-minutes."]}}